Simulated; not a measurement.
{"formula": "SrIr2GaSi", "space_group": "P4/nmm", "property": "surface energy and work function", "of": {"face": "(0 0 1)", "terminations": ["half a plane of Sr, with Si at 1.33 Å beneath it as cut", "half a plane of Sr, with Ir at 1.10 Å beneath it as cut"]}, "method": {"name": "r²SCAN on a slab", "program": "dft", "known_error": "In our r²SCAN tests, work functions were 0.2 eV too low on average and up to 0.7 (37 faces of 16 crystals), and five elements' mean surface energies within 21% of measurement; compounds' are untested."}, "notes": ["The surface stress is rough: in our test on one face of a metal, it went from 0.8 to 1.9 N/m with the mesh and the thickness.", "The cut leaves half of one plane on each side, and a face that ends in a whole plane can have very different values.", "The cut breaks 22.6 Sr–Ir (3.17 to 3.31 Å), 11.3 Sr–Ga (3.31 Å), 11.3 Sr–Si (3.26 Å) and 5.7 Ir–Si (2.44 Å) bonds per nm², for the two new faces together.", "The slab's two sides differ, so its energy and stress are their means, and any pair of numbers is in the order of the terminations.", "The slab is bare and stoichiometric. A learned potential (PET-OMat) chose its cut and starting positions, from which r²SCAN relaxed it, with its middle held. A reconstruction may have been missed, and no other thickness was tried.", "The values leave out spin–orbit coupling."], "structure": {"origin_choice": 2, "cell": {"a": 4.204, "c": 10.223}, "sites": [["Sr", "2c", 0.25, 0.25, 0.2497], ["Ir", "2a", 0.75, 0.25, 0], ["Ir", "2c", 0.25, 0.25, 0.6422], ["Ga", "2b", 0.75, 0.25, 0.5], ["Si", "2c", 0.25, 0.25, 0.8804]], "relaxed_in": "r²SCAN", "starting_structure": "a calculated one from the Open Quantum Materials Database", "slab": {"atoms": 40, "thickness_A": 20.4, "surface_cell": {"a": 5.94, "b": 5.94, "gamma": 90.0}}}, "values": {"mean_surface_energy_J_per_m2": 1.46, "work_function_eV": [1.71, 2.61], "mean_tensile_surface_stress_averaged_over_directions_N_per_m": 1.7, "outer_atoms_move_out_from_slab_middle_A": [{"Sr": -0.11}, {"Sr": 0.02}]}, "ground_state": {"method": "r²SCAN", "program": "dft", "energy_above_hull_meV_per_atom": 4, "magnetic_order": "none"}, "notes_on_the_results": {"notes": ["Another cut of this face gives 1.35 J/m², as the mean of its two sides."]}, "run_times": {"this_property": ["The learned potential PET-OMat, first guess at the structure, which DFT may not use (10 atoms): 11 s on 4 vCPUs (Intel Xeon).", "The learned potential PET-OMat, screening and relaxations of candidate slabs, 3 runs (at most 112 atoms): from 34 s (1 face) to 4.4 min (13 faces) on 16 vCPUs, summing to 5.8 min.", "r²SCAN relaxation in a fixed cell (40 atoms, 28 k-points, cell with vacuum, 5 steps): 49 s on 16 vCPUs (AMD EPYC).", "r²SCAN single point (40 atoms, 50 k-points, cell with vacuum): 4 s on one H100 GPU.", "r²SCAN single point, 4 runs: from 17 s (10 atoms, 1,183 k-points) to 2.1 min (10 atoms, 1,300 k-points) on 4 vCPUs, summing to 4.3 min.", "r²SCAN relaxation in a fixed cell, 3 runs (cell with vacuum): from 18 s (20 atoms, 81 k-points, 4 steps) to 53 s (40 atoms, 49 k-points, 6 steps) on 16 vCPUs (AMD EPYC), summing to 1.8 min.", "r²SCAN single point, 3 runs (cell with vacuum): from 38 s (30 atoms, 78 k-points) to 45 s (40 atoms, 100 k-points) on 16 vCPUs, summing to 2.1 min.", "Together these used 3.1 vCPU-hours and 4 s of an H100.", "These runs were for 4 cuts of its faces together."]}}